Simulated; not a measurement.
{"formula": "MnZn6Al", "space_group": "P4/mmm", "property": "relaxed structure and formation energy", "method": {"name": "r²SCAN", "program": "dft", "known_error": "On magnetic metals in our tests, it missed measured formation enthalpies by 0.08 eV per atom and volumes by 2% on average. Its competing phases and elements may have used any of our builds. Put on one zero, their energies agreed within 0.13 meV per atom in nine of ten, but about one magnetic run in fifty ended in another state."}, "notes": ["A learned potential took the relaxation's first steps, and DFT finished it. No distortion of lower symmetry was looked for, except any that an order of spins or orbitals brings, so the crystal may be unstable against one.", "The hull is built from a list of measured and predicted phases of these elements, in the same method. Most of those were relaxed by a learned potential and then loosely by DFT, which in a few left the potential's cell as it was.", "In our tests the cohesive energies of 22 transition metals missed by 0.4 eV per atom on average, and a compound carries its elements' errors in proportion.", "The states at the Fermi level are averaged over about 0.1 eV.", "A label such as Zn1 counts that element's sites, in the structure's order.", "The formation energy is relative to antiferromagnetic δ-Mn (lower in r²SCAN than its usual form), hcp Zn and fcc Al.", "Our list of phases has no other structure of this formula, so none was compared.", "r²SCAN can give a metal moments that are too large, or that the real one lacks, and can choose the wrong order."], "caution": "Some of these results are doubtful; see the notes after them.", "structure": {"cell": {"a": 5.459, "c": 3.863}, "sites": [["Mn", "1a", 0, 0, 0], ["Zn", "2f", 0, 0.5, 0], ["Zn", "4k", 0.2462, 0.2462, 0.5], ["Al", "1c", 0.5, 0.5, 0]], "relaxed_in": "r²SCAN", "before_relaxation": {"source": "a calculated one from the Alexandria database", "space_group": "P4/mmm", "cell": {"a": 5.539, "c": 3.859}, "sites": [["Mn", "1a", 0, 0, 0], ["Zn", "2f", 0, 0.5, 0], ["Zn", "4k", 0.2433, 0.2433, 0.5], ["Al", "1c", 0.5, 0.5, 0]]}}, "values": {"formation_energy_eV_per_atom": -0.009, "energy_above_hull_meV_per_atom": 72, "cohesive_energy_eV_per_atom": 1.97, "band_gap_eV": 0.0, "states_at_fermi_level_per_eV_per_atom": 0.3, "unenhanced_sommerfeld_coefficient_mJ_per_K2_per_mol_of_atoms": 0.72, "density_g_per_cm3": 6.84, "volume_Å3_per_atom": 14.39, "magnetic_order": "antiferromagnetic", "kind_of_order_is_decided_in_this_method": true, "net_moment_μB_per_formula_unit": 0.0, "dimensions_of_bonding": 3, "is_polar": false, "nearest_neighbours_Å": {"Zn–Zn": 2.69, "Mn–Zn": 2.71, "Zn–Al": 2.73}, "neighbours": {"Mn": "12 Zn (8 at 2.71 and 4 at 2.73 Å) [cuboctahedron]", "Zn1": "2 Mn at 2.73 Å, 2 Al at 2.73 Å and 8 Zn at 2.73 Å [cuboctahedron]", "Zn2": "8 Zn (2 at 2.69, 4 at 2.73 and 2 at 2.77 Å), 2 Mn at 2.71 Å and 2 Al at 2.75 Å [cuboctahedron]", "Al": "12 Zn (4 at 2.73 and 8 at 2.75 Å) [cuboctahedron]"}, "shortest_distances_of_other_pairs_Å": {"Mn–Al": 3.86, "Mn–Mn": 3.86, "Al–Al": 3.86}, "lowest_mixture_of_other_formulas": [{"formula": "Zn", "share_of_atoms": 0.75}, {"formula": "MnAl", "space_group": "P4/mmm", "share_of_atoms": 0.25, "formation_energy_eV_per_atom": -0.324, "structure_is_from": "the Materials Project"}], "energy_above_that_mixture_meV_per_atom": 72}, "notes_on_the_results": {"notes": ["In its magnetic order, a distortion strains the crystal by up to 1.3%, which is averaged out in the structure that is given."]}, "run_times": {"relaxation_and_ground_state": ["The learned potential PET-OMat, first guess at the structure, which DFT may not use (8 atoms): 10 s on 4 vCPUs (Intel Xeon).", "r²SCAN single point, 7 runs (spin-polarised): from 5 s (8 atoms, 72 k-points) to 26 s (8 atoms, 784 k-points) on 4 vCPUs (Intel Xeon), summing to 1.9 min.", "r²SCAN single point, 4 runs (16 atoms, spin-polarised): from 7 s (192 k-points, light settings) to 16 s (420 k-points) on 16 vCPUs, summing to 42 s.", "r²SCAN relaxation, 4 runs (spin-polarised): from 8 s (8 atoms, 784 k-points, 5 steps) to 22 s (16 atoms, 192 k-points, 5 steps) on 16 vCPUs, summing to 57 s.", "r²SCAN single point with band energies (16 atoms, 420 k-points, bands at 173 k-points, spin-polarised): 20 s on 16 vCPUs (AMD EPYC).", "Together these used 40 vCPU-minutes."]}}